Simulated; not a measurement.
{"formula": "LiI", "space_group": "Fm-3m", "property": "relaxed structure and ground state", "method": {"name": "r²SCAN0", "program": "dft", "in_general": "The crystal is relaxed with density functional theory in a plane-wave PAW code, using r²SCAN0, a hybrid of r²SCAN with a quarter of exact exchange, with spin. DFT starts from a learned potential's guess (PET-MAD or PET-OMat) where that lies near the starting structure, and from the starting structure too where the guess goes far. A few collinear magnetic orders are tried wherever a moment survives, and the relaxation keeps the starting symmetry unless such an order lowers it. All this is at 0 K, for perfectly ordered crystals, without zero-point energy, spin–orbit coupling, a Hubbard U or long-range dispersion forces. Here r²SCAN relaxes each crystal first and searches its magnetic orders. r²SCAN0 then relaxes it again on a coarser k-mesh, and its energy is corrected to the usual mesh by the change that r²SCAN shows between the two. In HSE06, where we tested it, that leaves an error of about 2 meV per atom in an insulator, and up to 20 in a metal. Where both functionals give a crystal no moments and a gap of over 0.15 eV, and r²SCAN shows that the coarser mesh displaces its structure, that is corrected in the same way.", "caveats": ["Spin–orbit coupling, which is left out, may narrow this gap. In our tests on 207 iodides, pooled over methods from PBE and r²SCAN to hybrids and G₀W₀, it took 0.2 eV off the gap in the median, and up to 0.5."]}, "structure": {"cell": {"a": 6.006}, "sites": [["Li", "4a", 0, 0, 0], ["I", "4b", 0.5, 0.5, 0.5]], "relaxed_in": "r²SCAN0", "starting_structure": "a measured one from the Crystallography Open Database", "before_relaxation": {"space_group": "Fm-3m", "cell": {"a": 6}, "sites": [["Li", "4a", 0, 0, 0], ["I", "4b", 0.5, 0.5, 0.5]]}}, "values": {"volume_Å3_per_atom": 27.09, "density_g_per_cm3": 4.1, "formation_energy_eV_per_atom": -1.448, "band_gap_eV": 6.42, "least_direct_gap_eV": 6.51, "magnetic_order": "none"}, "measured": ["Measured at an unlisted temperature: a = 6.000 Å (Wyckoff, Crystal Structures, volume 1, 1963; COD 9008669). The relaxed volume is 0.3% larger."], "notes_on_the_results": {"notes": ["Relaxed LiI: space group Fm-3m, 2 atoms in the primitive cell, 27.09 Å³ per atom, 4.10 g/cm³", "Neighbours: Li has 6 I at 3.00 Å [LiI₆ octahedron]. I has 6 Li at 3.00 Å.", "Formation energy: −1.448 eV per atom, from bcc Li (space group Im-3m) and solid I₂ (space group Cmce).", "Magnetism: no moments.", "r²SCAN had relaxed the crystal to 27.26 Å³ per atom.", "Band gap (r²SCAN0): 6.42 eV, indirect, from a point near k = (0.17, 0.17, 0) to X. The least direct gap is 6.51 eV, at Γ. Spin–orbit coupling, which is left out, may narrow this gap. In our tests on 207 iodides, pooled over methods from PBE and r²SCAN to hybrids and G₀W₀, it took 0.2 eV off the gap in the median, and up to 0.5. On this structure r²SCAN's gap is 5.00 eV, and its least direct gap is 5.16 eV. Here k is in the reciprocal axes of the conventional cell."]}, "run_times": {"this_calculation": ["r²SCAN single point, 4 runs (2 atoms): from 1 s (9×9×9 k-mesh) to 8 s (6×6×6 k-mesh, spin-polarised) on 4 vCPUs (Intel Xeon), summing to 12 s.", "r²SCAN relaxation (2 atoms, 6×6×6 k-mesh, 3 steps): 2 s on 4 vCPUs (Intel Xeon).", "r²SCAN0 relaxation (2 atoms, 4×4×4 k-mesh, 3 steps): 15 s on 16 vCPUs (AMD EPYC).", "r²SCAN single point with band energies, 2 runs (2 atoms, 6×6×6 k-mesh): 2 s (bands at 47 k-points) and 2 s (bands at 15 k-points) on 4 vCPUs (Intel Xeon).", "r²SCAN0 single point with band energies (2 atoms, 5×5×5 k-mesh, bands at 3 k-points): 4 s on 16 vCPUs (Intel Xeon).", "Together these used 6.3 vCPU-minutes."]}}